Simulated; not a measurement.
{"formula": "Y2SnF8", "space_group": "C2/m", "property": "elastic stiffness", "method": {"name": "r²SCAN, from the stresses under strains of about 1% with the atoms relaxed, at 0 K", "program": "dft", "known_error": "In our tests of r²SCAN on semiconductors and insulators without moments, the bulk modulus was typically 6% from the measured one (167 crystals), and the shear modulus 4%, mostly too high (57)."}, "notes": ["The constants are the independent ones, in Voigt's notation, with x along a and y in the plane of a and b.", "The first three moduli are a polycrystal's, as Hill's means of Reuss's and Voigt's bounds, and they give the sound speeds and the Debye temperature. The hydrostatic bulk modulus is a single crystal's, in the limit of zero pressure. The minimum conductivity is Cahill's estimate of what vibrations alone would carry in the same solid fully disordered, at high temperature, and isn't the crystal's.", "An elastically stable crystal can still have unstable vibrations.", "The values leave out spin–orbit coupling.", "The remaining notes are on the crystal's structure and ground state.", "The gap of a halide in r²SCAN is typically 25 to 35% too narrow, by our tests."], "caution": "Some of these results are doubtful; see the notes after them.", "structure": {"cell": {"a": 14.723, "b": 3.677, "c": 5.62, "beta": 109.8}, "sites": [["Y", "4i", 0.3193, 0, 0.3124], ["Sn", "2a", 0, 0, 0], ["F", "4i", 0.1026, 0, 0.4666], ["F", "4i", 0.1841, 0, 0.9604], ["F", "4i", 0.2867, 0, 0.6729], ["F", "4i", 0.4538, 0, 0.2114]], "relaxed_in": "r²SCAN", "starting_structure": "a calculated one from the Alexandria database"}, "values": {"bulk_modulus_GPa": 77.9, "shear_modulus_GPa": 37.1, "young_modulus_GPa": 96.0, "poisson_ratio": 0.29, "elastically_stable": true, "elastic_constants_GPa": {"C11": 94.6, "C12": 66.5, "C13": 56.4, "C22": 182, "C23": 78.7, "C33": 139, "C44": 51.1, "C55": 41.4, "C66": 48.5, "C15": -33.9, "C25": -8.5, "C35": -4.5, "C46": -4.2}, "density_g_per_cm3": 5.2, "hydrostatic_bulk_modulus_GPa": 64.8, "bulk_modulus_bounds_GPa": [64.8, 90.9], "shear_modulus_bounds_GPa": [31.7, 42.4], "universal_anisotropy_index": 2.1, "bulk_over_shear_modulus": 2.1, "young_moduli_along_x_y_z_GPa": [40.2, 117, 89.4], "linear_compressibilities_along_x_y_z_per_TPa": [13.0, 0.36, 2.07], "longitudinal_sound_speed_km_per_s": 4.95, "transverse_sound_speed_km_per_s": 2.67, "mean_sound_speed_km_per_s": 2.98, "debye_temperature_K": 377, "minimum_lattice_thermal_conductivity_W_per_m_K": 1.0}, "ground_state": {"method": "r²SCAN", "program": "dft", "energy_above_hull_meV_per_atom": 60, "magnetic_order": "none"}, "notes_on_the_results": {"notes": ["The crystal is so anisotropic that its polycrystal's bulk modulus, and what follows from that, is only a rough guide."]}, "run_times": {"this_property": ["r²SCAN relaxation in a fixed cell for the elastic constants, 9 runs (11 atoms, 135 k-points): from 6 s (1 step) to 12 s (4 steps) on 16 vCPUs (AMD EPYC), summing to 81 s."]}}